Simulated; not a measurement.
{"formula": "K3Nd(PO4)2", "space_group": "P2_1/m", "property": "electric field gradients and quadrupole couplings", "method": {"name": "r²SCAN", "program": "our DFT code", "known_error": "In our tests on 74 crystals, 83 quadrupole couplings of various elements lay typically 10% from the measured ones, and within 25% four times in five, though small ones can be far off."}, "notes": ["The gradients are for atoms at rest. Vzz is the tensor's principal value of largest size. A coupling is the size of eQVzz/h, for the isotope's tabulated quadrupole moment Q (Stone, IAEA, INDC(NDS)-0833, 2021). A site's number counts its element's sites in the structure's order.", "Any hyperfine field from the 4f moments of Nd is left out.", "The remaining notes are on the crystal's structure and ground state.", "Nd is calculated as trivalent, with its 4f electrons held in the core, so their moment and levels are left out. Its PAW file is pslibrary's, regenerated with an added f projector that was set by agreement with VASP.", "The gap in r²SCAN is usually too narrow, but the 4f levels that are left out, above all Pr's and Tb's, can really lie inside a wide gap, and make the real one narrower still."], "values": {"sites": {"K1": {"Vzz_1e21_V_per_m2": -1.86, "asymmetry": 0.0, "Vzz_axis": "at 13° to its shortest bond (to O)", "isotope": "39K", "quadrupole_coupling_size_MHz": 2.71, "highest_NQR_line_MHz": 1.35}, "K2": {"Vzz_1e21_V_per_m2": 1.92, "asymmetry": 0.31, "Vzz_axis": "at 40° to its shortest bond (to O)", "isotope": "39K", "quadrupole_coupling_size_MHz": 2.8, "highest_NQR_line_MHz": 1.42}, "K3": {"Vzz_1e21_V_per_m2": -0.9, "asymmetry": 0.17, "Vzz_axis": "at 19° to its shortest bond (to O)", "isotope": "39K", "quadrupole_coupling_size_MHz": 1.31, "highest_NQR_line_MHz": 0.658}, "Nd": {"Vzz_1e21_V_per_m2": null}, "P1": {"Vzz_1e21_V_per_m2": 0.44, "asymmetry": 0.21}, "P2": {"Vzz_1e21_V_per_m2": -1.85, "asymmetry": 0.33}, "O1": {"Vzz_1e21_V_per_m2": 7.27, "asymmetry": 0.27, "isotope": "17O", "quadrupole_coupling_size_MHz": 4.5, "highest_NQR_line_MHz": 1.33}, "O2": {"Vzz_1e21_V_per_m2": 7.26, "asymmetry": 0.1, "isotope": "17O", "quadrupole_coupling_size_MHz": 4.5, "highest_NQR_line_MHz": 1.35}, "O3": {"Vzz_1e21_V_per_m2": 9.01, "asymmetry": 0.06, "isotope": "17O", "quadrupole_coupling_size_MHz": 5.58, "highest_NQR_line_MHz": 1.67}, "O4": {"Vzz_1e21_V_per_m2": 7.7, "asymmetry": 0.02, "isotope": "17O", "quadrupole_coupling_size_MHz": 4.77, "highest_NQR_line_MHz": 1.43}, "O5": {"Vzz_1e21_V_per_m2": 7.78, "asymmetry": 0.25, "isotope": "17O", "quadrupole_coupling_size_MHz": 4.81, "highest_NQR_line_MHz": 1.43}, "O6": {"Vzz_1e21_V_per_m2": 8.5, "asymmetry": 0.11, "isotope": "17O", "quadrupole_coupling_size_MHz": 5.26, "highest_NQR_line_MHz": 1.57}}}, "structure": {"cell": {"a": 7.439, "b": 5.649, "c": 9.551, "beta": 90.77}, "sites": [["K", "2e", 0.008, 0.25, 0.1898], ["K", "2e", 0.3001, 0.25, 0.9173], ["K", "2e", 0.863, 0.25, 0.5942], ["Nd", "2e", 0.5069, 0.25, 0.2926], ["P", "2e", 0.3033, 0.25, 0.5745], ["P", "2e", 0.7359, 0.25, 0.9141], ["O", "2e", 0.2166, 0.25, 0.4261], ["O", "2e", 0.509, 0.25, 0.5547], ["O", "2e", 0.6789, 0.25, 0.0693], ["O", "2e", 0.9398, 0.25, 0.9002], ["O", "4f", 0.2459, 0.0266, 0.6555], ["O", "4f", 0.3434, 0.5274, 0.159]], "relaxed_in": "r²SCAN", "starting_structure": "a calculated one from the Materials Project"}, "ground_state": {"method": "r²SCAN", "program": "our DFT code", "energy_above_hull_meV_per_atom": 0, "magnetic_order_without_4f_moments": "none"}, "notes_on_the_results": {"notes": ["In 10²¹ V/m², Vzz comes out as −12.1 (asymmetry 0.42) at Nd. That isn't given as a value, since the 4f electrons are frozen as a round shell, which leaves out their own gradient."]}, "run_times": {"this_property": ["Our DFT code, r²SCAN single point with electric field gradients (28 atoms, 96 k-points): 13 s on 16 vCPUs (AMD EPYC)."]}}